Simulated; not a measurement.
{"material": "amorphous Zr₀.₇Al₀.₃O₁.₈₅ on 4H-SiC", "family": "amorphous insulators on GaN and silicon carbide", "design": {"channel": "4H-SiC", "host": "Zr", "guest": "Al", "share": 0.3, "nitrogen": 0}, "what": "one periodic stack of amorphous Zr₀.₇Al₀.₃O₁.₈₅ and 4H-SiC(0001), with two interfaces", "formula": "Al10Zr24C120H24O75Si120", "method": "Quenched from the melt with the learned potential PET-MAD, and partly relaxed in r²SCAN with the channel's inner planes held. The barriers use this stack's line-up, HSE06 edges for the channel, and dielectric-dependent PBE0 edges for the vibrating glass. The channel is two mirrored halves, whose backs are capped with hydrogen and face each other across a gap.", "check_against_measurements": {"summary": "Barriers for holes were compared with 18 photoemission values from three groups, mostly of simple oxides on GaN. A change of insulator within one group's values was 0.63 eV off, against 1.03 eV for predicting no change, but among the metal oxides alone it was hardly better than predicting no change. Barriers for electrons failed the same check (1.6 eV off, no better than no change), and oxynitrides, the interface's own dipole and the other properties are unchecked.", "properties": {"barrier for holes": {"bar": "missed, with an error in a change of 0.63 eV, where 0.5 was allowed and predicting no change gives 1.03", "least_change_taken_as_resolved": "0.65 eV"}}, "failed": {"barrier for electrons": "an error in a change of 1.63 eV, against a bar of 0.50 and 1.60 for predicting no change"}}, "known_limit": "Against 12 measured cases on GaN and SiC, ten of this method's conduction edges were within about 0.8 eV, as often high as low. MgO's was about 3 eV too low, and that of an oxide of Al and Ti 1.5 eV too high. So a change in the barrier for electrons between insulators was no better than predicting none.", "caveats": ["By our own rule, a cell is partly crystallised if its cations' strongest Bragg peak is over half a perfect crystal's. Glassy ones have 0.15 to 0.4 of it, and some lie between.", "The hybrid's gaps of these glasses can miss those of real films by about 2 eV either way. Silica's is 9.9 eV against a measured 8.9 (Afanas'ev and Stesmans, 2000), and MgO's barriers on GaN are 2.3 eV for holes and 0.1 for electrons, against a measured 1.2 and 2.8 (Supardan and colleagues, 2019)."], "quench_ps": 13.8, "partly_crystallised": false, "strongest_bragg_peak_of_the_cations": 0.253, "barriers_ev": {"electrons": 0.631, "holes": 2.26}, "r2scan_gap_at_one_k_point_ev": 2.893, "largest_force_left_ev_angstrom": 0.061, "structure_from_learned_potential": {"lattice_angstrom": [[9.228, 5.328, 0.0], [-9.228, 5.328, 0.0], [0.0, 0.0, 44.532]], "sites_fractional": [["Si", 0.0011, 0.5046, 0.6166], ["Si", 0.1697, 0.8376, 0.615], ["Si", 0.0031, 0.0034, 0.6135], ["Si", 0.1696, 0.3362, 0.6161], ["Si", 0.3327, 0.6661, 0.6162], ["Si", 0.3344, 0.1701, 0.6137], ["Si", 0.5017, 0.5047, 0.6151], ["Si", 0.6711, 0.8345, 0.6158], ["Si", 0.4986, 0.0007, 0.6158], ["Si", 0.6714, 0.3321, 0.6158], ["Si", 0.8291, 0.6642, 0.6162], ["Si", 0.8342, 0.1639, 0.6163], ["C", 0.1678, 0.6687, 0.6018], ["C", 0.3344, 0.002, 0.6006], ["C", 0.1685, 0.1708, 0.6002], ["C", 0.3345, 0.502, 0.6011], ["C", 0.5005, 0.8336, 0.6028], ["C", 0.5051, 0.3373, 0.6022], ["C", 0.6676, 0.6678, 0.6007], ["C", 0.8346, 0.001, 0.6007], ["C", 0.6676, 0.165, 0.6016], ["C", 0.8345, 0.5009, 0.6017], ["C", 0.9993, 0.8317, 0.6021], ["C", 0.0003, 0.3355, 0.6032], ["Si", 0.1668, 0.6668, 0.5591], ["Si", 0.3335, 0.0001, 0.5586], ["Si", 0.1669, 0.1678, 0.5585], ["Si", 0.3335, 0.5005, 0.5589], ["Si", 0.5, 0.8332, 0.5595], ["Si", 0.5014, 0.3344, 0.5591], ["Si", 0.6668, 0.6669, 0.5587], ["Si", 0.8332, 0.0002, 0.5587], ["Si", 0.6668, 0.1662, 0.5591], ["Si", 0.8335, 0.5001, 0.5591], ["Si", 0.9995, 0.8325, 0.5591], ["Si", 0.9998, 0.3337, 0.5597], ["C", 0.1667, 0.5, 0.5448], ["C", 0.3333, 0.8333, 0.5448], ["C", 0.1667, 1.0, 0.5448], ["C", 0.3333, 0.3333, 0.5448], ["C", 0.5, 0.6667, 0.5448], ["C", 0.5, 0.1667, 0.5448], ["C", 0.6667, 0.5, 0.5448], ["C", 0.8333, 0.8333, 0.5448], ["C", 0.6667, 1.0, 0.5448], ["C", 0.8333, 0.3333, 0.5448], ["C", 0.0, 0.6667, 0.5448], ["C", 0.0, 0.1667, 0.5448], ["Si", 0.1667, 0.5, 0.5023], ["Si", 0.3333, 0.8333, 0.5023], ["Si", 0.1667, 1.0, 0.5023], ["Si", 0.3333, 0.3333, 0.5023], ["Si", 0.5, 0.6667, 0.5023], ["Si", 0.5, 0.1667, 0.5023], ["Si", 0.6667, 0.5, 0.5023], ["Si", 0.8333, 0.8333, 0.5023], ["Si", 0.6667, 1.0, 0.5023], ["Si", 0.8333, 0.3333, 0.5023], ["Si", 0.0, 0.6667, 0.5023], ["Si", 0.0, 0.1667, 0.5023], ["C", 0.1667, 0.6667, 0.4881], ["C", 0.3333, 0.0, 0.4881], ["C", 0.1667, 0.1667, 0.4881], ["C", 0.3333, 0.5, 0.4881], ["C", 0.5, 0.8333, 0.4881], ["C", 0.5, 0.3333, 0.4881], ["C", 0.6667, 0.6667, 0.4881], ["C", 0.8333, 0.0, 0.4881], ["C", 0.6667, 0.1667, 0.4881], ["C", 0.8333, 0.5, 0.4881], ["C", 0.0, 0.8333, 0.4881], ["C", 0.0, 0.3333, 0.4881], ["Si", 0.1667, 0.6667, 0.4458], ["Si", 0.3333, 0.0, 0.4458], ["Si", 0.1667, 0.1667, 0.4458], ["Si", 0.3333, 0.5, 0.4458], ["Si", 0.5, 0.8333, 0.4458], ["Si", 0.5, 0.3333, 0.4458], ["Si", 0.6667, 0.6667, 0.4458], ["Si", 0.8333, 0.0, 0.4458], ["Si", 0.6667, 0.1667, 0.4458], ["Si", 0.8333, 0.5, 0.4458], ["Si", 0.0, 0.8333, 0.4458], ["Si", 0.0, 0.3333, 0.4458], ["C", 1.0, 0.5, 0.4318], ["C", 0.1667, 0.8333, 0.4318], ["C", 0.0, 0.0, 0.4318], ["C", 0.1667, 0.3333, 0.4318], ["C", 0.3333, 0.6667, 0.4318], ["C", 0.3333, 0.1667, 0.4318], ["C", 0.5, 0.5, 0.4318], ["C", 0.6667, 0.8333, 0.4318], ["C", 0.5, 1.0, 0.4318], ["C", 0.6667, 0.3333, 0.4318], ["C", 0.8333, 0.6667, 0.4318], ["C", 0.8333, 0.1667, 0.4318], ["Si", 1.0, 0.5, 0.3892], ["Si", 0.1667, 0.8333, 0.3892], ["Si", 0.0, 0.0, 0.3892], ["Si", 0.1667, 0.3333, 0.3892], ["Si", 0.3333, 0.6667, 0.3892], ["Si", 0.3333, 0.1667, 0.3892], ["Si", 0.5, 0.5, 0.3892], ["Si", 0.6667, 0.8333, 0.3892], ["Si", 0.5, 1.0, 0.3892], ["Si", 0.6667, 0.3333, 0.3892], ["Si", 0.8333, 0.6667, 0.3892], ["Si", 0.8333, 0.1667, 0.3892], ["C", 0.1667, 0.6667, 0.3751], ["C", 0.3333, 0.0, 0.3751], ["C", 0.1667, 0.1667, 0.3751], ["C", 0.3333, 0.5, 0.3751], ["C", 0.5, 0.8333, 0.3751], ["C", 0.5, 0.3333, 0.3751], ["C", 0.6667, 0.6667, 0.3751], ["C", 0.8333, 0.0, 0.3751], ["C", 0.6667, 0.1667, 0.3751], ["C", 0.8333, 0.5, 0.3751], ["C", 0.0, 0.8333, 0.3751], ["C", 0.0, 0.3333, 0.3751], ["H", 0.1667, 0.6667, 0.351], ["H", 0.3333, 0.0, 0.351], ["H", 0.1667, 0.1667, 0.351], ["H", 0.3333, 0.5, 0.351], ["H", 0.5, 0.8333, 0.351], ["H", 0.5, 0.3333, 0.351], ["H", 0.6667, 0.6667, 0.351], ["H", 0.8333, 0.0, 0.351], ["H", 0.6667, 0.1667, 0.351], ["H", 0.8333, 0.5, 0.351], ["H", 0.0, 0.8333, 0.351], ["H", 0.0, 0.3333, 0.351], ["Si", 0.0023, 0.5019, 0.9992], ["Si", 0.1624, 0.8343, 0.0002], ["Si", 0.9966, 0.9999, 0.0016], ["Si", 0.1696, 0.3377, 0.9998], ["Si", 0.3331, 0.6688, 0.0005], ["Si", 0.3268, 0.167, 0.999], ["Si", 0.4984, 0.5034, 1.0], ["Si", 0.67, 0.8402, 0.9984], ["Si", 0.4982, 0.0027, 0.999], ["Si", 0.6694, 0.3352, 0.9989], ["Si", 0.8287, 0.6655, 0.9981], ["Si", 0.8376, 0.1713, 0.0015], ["C", 0.1656, 0.6688, 0.0138], ["C", 0.3311, 0.0024, 0.0133], ["C", 0.1642, 0.1684, 0.0144], ["C", 0.3338, 0.5028, 0.0148], ["C", 0.5013, 0.8367, 0.0129], ["C", 0.4992, 0.3335, 0.0124], ["C", 0.6652, 0.6703, 0.0131], ["C", 0.8327, 0.0028, 0.0149], ["C", 0.6672, 0.1685, 0.0135], ["C", 0.8347, 0.5014, 0.0132], ["C", 0.9954, 0.8321, 0.0141], ["C", 0.0034, 0.3378, 0.0143], ["Si", 0.166, 0.6668, 0.0564], ["Si", 0.333, 0.0007, 0.0561], ["Si", 0.1665, 0.1671, 0.0566], ["Si", 0.3336, 0.5005, 0.0567], ["Si", 0.5006, 0.8339, 0.056], ["Si", 0.4999, 0.3331, 0.0558], ["Si", 0.6664, 0.6676, 0.0559], ["Si", 0.8329, 0.0001, 0.0569], ["Si", 0.6666, 0.167, 0.0563], ["Si", 0.8338, 0.5004, 0.056], ["Si", 0.9988, 0.8326, 0.0564], ["Si", 0.0009, 0.3344, 0.0566], ["C", 0.1667, 0.5, 0.0706], ["C", 0.3333, 0.8333, 0.0706], ["C", 0.1667, 1.0, 0.0706], ["C", 0.3333, 0.3333, 0.0706], ["C", 0.5, 0.6667, 0.0706], ["C", 0.5, 0.1667, 0.0706], ["C", 0.6667, 0.5, 0.0706], ["C", 0.8333, 0.8333, 0.0706], ["C", 0.6667, 1.0, 0.0706], ["C", 0.8333, 0.3333, 0.0706], ["C", 0.0, 0.6667, 0.0706], ["C", 0.0, 0.1667, 0.0706], ["Si", 0.1667, 0.5, 0.1131], ["Si", 0.3333, 0.8333, 0.1131], ["Si", 0.1667, 1.0, 0.1131], ["Si", 0.3333, 0.3333, 0.1131], ["Si", 0.5, 0.6667, 0.1131], ["Si", 0.5, 0.1667, 0.1131], ["Si", 0.6667, 0.5, 0.1131], ["Si", 0.8333, 0.8333, 0.1131], ["Si", 0.6667, 1.0, 0.1131], ["Si", 0.8333, 0.3333, 0.1131], ["Si", 0.0, 0.6667, 0.1131], ["Si", 0.0, 0.1667, 0.1131], ["C", 0.1667, 0.6667, 0.1272], ["C", 0.3333, 0.0, 0.1272], ["C", 0.1667, 0.1667, 0.1272], ["C", 0.3333, 0.5, 0.1272], ["C", 0.5, 0.8333, 0.1272], ["C", 0.5, 0.3333, 0.1272], ["C", 0.6667, 0.6667, 0.1272], ["C", 0.8333, 0.0, 0.1272], ["C", 0.6667, 0.1667, 0.1272], ["C", 0.8333, 0.5, 0.1272], ["C", 0.0, 0.8333, 0.1272], ["C", 0.0, 0.3333, 0.1272], ["Si", 0.1667, 0.6667, 0.1696], ["Si", 0.3333, 0.0, 0.1696], ["Si", 0.1667, 0.1667, 0.1696], ["Si", 0.3333, 0.5, 0.1696], ["Si", 0.5, 0.8333, 0.1696], ["Si", 0.5, 0.3333, 0.1696], ["Si", 0.6667, 0.6667, 0.1696], ["Si", 0.8333, 0.0, 0.1696], ["Si", 0.6667, 0.1667, 0.1696], ["Si", 0.8333, 0.5, 0.1696], ["Si", 0.0, 0.8333, 0.1696], ["Si", 0.0, 0.3333, 0.1696], ["C", 1.0, 0.5, 0.1836], ["C", 0.1667, 0.8333, 0.1836], ["C", 0.0, 0.0, 0.1836], ["C", 0.1667, 0.3333, 0.1836], ["C", 0.3333, 0.6667, 0.1836], ["C", 0.3333, 0.1667, 0.1836], ["C", 0.5, 0.5, 0.1836], ["C", 0.6667, 0.8333, 0.1836], ["C", 0.5, 1.0, 0.1836], ["C", 0.6667, 0.3333, 0.1836], ["C", 0.8333, 0.6667, 0.1836], ["C", 0.8333, 0.1667, 0.1836], ["Si", 1.0, 0.5, 0.2262], ["Si", 0.1667, 0.8333, 0.2262], ["Si", 0.0, 0.0, 0.2262], ["Si", 0.1667, 0.3333, 0.2262], ["Si", 0.3333, 0.6667, 0.2262], ["Si", 0.3333, 0.1667, 0.2262], ["Si", 0.5, 0.5, 0.2262], ["Si", 0.6667, 0.8333, 0.2262], ["Si", 0.5, 1.0, 0.2262], ["Si", 0.6667, 0.3333, 0.2262], ["Si", 0.8333, 0.6667, 0.2262], ["Si", 0.8333, 0.1667, 0.2262], ["C", 0.1667, 0.6667, 0.2403], ["C", 0.3333, 0.0, 0.2403], ["C", 0.1667, 0.1667, 0.2403], ["C", 0.3333, 0.5, 0.2403], ["C", 0.5, 0.8333, 0.2403], ["C", 0.5, 0.3333, 0.2403], ["C", 0.6667, 0.6667, 0.2403], ["C", 0.8333, 0.0, 0.2403], ["C", 0.6667, 0.1667, 0.2403], ["C", 0.8333, 0.5, 0.2403], ["C", 0.0, 0.8333, 0.2403], ["C", 0.0, 0.3333, 0.2403], ["H", 0.1667, 0.6667, 0.2644], ["H", 0.3333, 0.0, 0.2644], ["H", 0.1667, 0.1667, 0.2644], ["H", 0.3333, 0.5, 0.2644], ["H", 0.5, 0.8333, 0.2644], ["H", 0.5, 0.3333, 0.2644], ["H", 0.6667, 0.6667, 0.2644], ["H", 0.8333, 0.0, 0.2644], ["H", 0.6667, 0.1667, 0.2644], ["H", 0.8333, 0.5, 0.2644], ["H", 0.0, 0.8333, 0.2644], ["H", 0.0, 0.3333, 0.2644], ["O", 0.7158, 0.1237, 0.9157], ["O", 0.7815, 0.9201, 0.8934], ["O", 0.8087, 0.3157, 0.7093], ["Al", 0.5974, 0.7634, 0.8948], ["Zr", 0.6663, 0.7881, 0.7372], ["Zr", 0.9141, 0.0162, 0.6862], ["O", 0.2749, 0.2585, 0.8002], ["O", 0.1741, 0.0025, 0.8476], ["Al", 0.7638, 0.3592, 0.7987], ["Al", 0.6537, 0.7965, 0.8295], ["Zr", 0.1751, 0.6881, 0.683], ["O", 0.5924, 0.9136, 0.8144], ["O", 0.3188, 0.6607, 0.9642], ["O", 0.622, 0.6327, 0.815], ["O", 0.2201, 0.5567, 0.7102], ["O", 0.2075, 0.5498, 0.7977], ["O", 0.6439, 0.6357, 0.9018], ["O", 0.3159, 0.6544, 0.6535], ["O", 0.3043, 0.9914, 0.9105], ["Zr", 0.2899, 0.6315, 0.7549], ["Zr", 0.9755, 0.9786, 0.8682], ["O", 0.7192, 0.2038, 0.7754], ["O", 0.8024, 0.6427, 0.6531], ["Al", 0.5017, 0.3319, 0.7157], ["Al", 0.4566, 0.8601, 0.8422], ["Al", 0.662, 0.6731, 0.6747], ["O", 0.8269, 0.1461, 0.6534], ["O", 0.6967, 0.871, 0.9617], ["O", 0.4816, 0.8113, 0.7568], ["O", 0.8563, 0.1825, 0.9644], ["O", 0.4708, 0.3336, 0.9193], ["O", 0.0719, 0.8359, 0.7961], ["Zr", 0.2197, 0.8662, 0.8709], ["Zr", 0.8458, 0.0236, 0.9347], ["Zr", 0.6509, 0.5059, 0.9306], ["O", 0.1859, 0.3513, 0.6525], ["O", 0.0346, 0.182, 0.8555], ["O", 0.5212, 0.6564, 0.7027], ["Zr", 0.6616, 0.1421, 0.6814], ["Al", 0.5803, 0.9935, 0.7798], ["O", 0.4937, 0.0089, 0.9627], ["O", 0.8075, 0.6501, 0.9622], ["O", 0.9889, 0.9967, 0.9643], ["O", 0.1858, 0.8481, 0.6524], ["O", 0.7964, 0.8112, 0.7008], ["Zr", 0.3324, 0.4845, 0.683], ["O", 0.896, 0.8318, 0.7542], ["O", 0.2729, 0.4221, 0.9108], ["O", 0.1459, 0.6696, 0.9027], ["Zr", 0.0977, 0.3431, 0.8177], ["O", 0.0193, 0.8312, 0.8972], ["O", 0.0365, 0.2563, 0.7718], ["O", 0.1416, 0.6953, 0.7617], ["O", 0.0096, 0.67, 0.8522], ["O", 0.4645, 0.3139, 0.7537], ["O", 0.8619, 0.556, 0.7904], ["Zr", 0.8315, 0.726, 0.7931], ["O", 0.5294, 0.7563, 0.8584], ["O", 0.0094, 0.4894, 0.9613], ["O", 0.8447, 0.8732, 0.8307], ["O", 0.2962, 0.1659, 0.9617], ["Zr", 0.0838, 0.8397, 0.7409], ["O", 0.4867, 0.4933, 0.9631], ["O", 0.008, 0.3556, 0.9084], ["Zr", 0.4965, 0.9878, 0.9183], ["O", 0.6878, 0.8287, 0.6519], ["O", 0.4927, 0.1697, 0.7019], ["O", 0.6942, 0.3257, 0.6527], ["Zr", 0.1435, 0.9804, 0.9353], ["Zr", 0.836, 0.3283, 0.9329], ["O", 0.6486, 0.4892, 0.7004], ["O", 0.9338, 0.3922, 0.8163], ["O", 0.0993, 0.9802, 0.7039], ["O", 0.7329, 0.0324, 0.7072], ["Zr", 0.2092, 0.2488, 0.7488], ["O", 0.4778, 0.7986, 0.9149], ["O", 0.0522, 0.0936, 0.9104], ["O", 0.0214, 0.177, 0.718], ["O", 0.6448, 0.6241, 0.762], ["O", 0.274, 0.7906, 0.832], ["O", 0.327, 0.3123, 0.7057], ["O", 0.3314, 0.4646, 0.7584], ["Zr", 0.8564, 0.1816, 0.7437], ["O", 0.8237, 0.4891, 0.908], ["O", 0.5044, 0.5257, 0.6522], ["O", 0.1883, 0.3502, 0.9631], ["O", 0.1899, 0.4514, 0.8537], ["Al", 0.3375, 0.3453, 0.9409], ["O", 0.0123, 0.0139, 0.6496], ["Zr", 0.0782, 0.6369, 0.8097], ["Zr", 0.2847, 0.0335, 0.6834], ["Al", 0.1271, 0.3279, 0.884], ["O", 0.2684, 0.862, 0.7098], ["O", 0.2029, 0.0525, 0.7583], ["Zr", 0.194, 0.5449, 0.9312], ["O", 0.1506, 0.8423, 0.9637], ["O", 0.4491, 0.9692, 0.8701], ["O", 0.6883, 0.3412, 0.9618], ["O", 0.0019, 0.5282, 0.6539], ["O", 0.993, 0.6575, 0.7069], ["O", 0.4961, 0.0093, 0.6529], ["O", 0.3306, 0.1684, 0.6497], ["Al", 0.9706, 0.6373, 0.8911], ["Zr", 0.495, 0.4351, 0.7898], ["O", 0.4255, 0.0167, 0.7904], ["Zr", 0.2644, 0.0434, 0.8012], ["Zr", 0.8254, 0.4929, 0.6854], ["O", 0.6012, 0.3509, 0.8092], ["O", 0.7427, 0.9836, 0.7629]]}, "structure_after_r2scan": {"lattice_angstrom": [[9.228, 5.328, 0.0], [-9.228, 5.328, 0.0], [0.0, 0.0, 44.532]], "sites_fractional": [["Si", 0.0005, 0.5024, 0.6165], ["Si", 0.1693, 0.8351, 0.615], ["Si", 0.0029, 0.001, 0.6138], ["Si", 0.1691, 0.3336, 0.6159], ["Si", 0.3326, 0.6638, 0.6162], ["Si", 0.3336, 0.1674, 0.614], ["Si", 0.501, 0.5021, 0.6149], ["Si", 0.6712, 0.8327, 0.6159], ["Si", 0.4981, 0.9985, 0.6157], ["Si", 0.6707, 0.3296, 0.6159], ["Si", 0.8283, 0.6614, 0.6162], ["Si", 0.8337, 0.1616, 0.6163], ["C", 0.1677, 0.6668, 0.6018], ["C", 0.3339, 0.0001, 0.6007], ["C", 0.1681, 0.1684, 0.6003], ["C", 0.334, 0.4998, 0.6011], ["C", 0.5008, 0.8318, 0.6029], ["C", 0.5042, 0.3348, 0.6023], ["C", 0.6671, 0.6659, 0.6007], ["C", 0.8348, 0.9991, 0.6008], ["C", 0.6673, 0.1632, 0.6016], ["C", 0.8339, 0.4987, 0.6018], ["C", 0.9987, 0.8296, 0.6023], ["C", 0.9998, 0.3334, 0.6033], ["Si", 0.1668, 0.6665, 0.5591], ["Si", 0.3334, 0.9998, 0.5586], ["Si", 0.1668, 0.1674, 0.5585], ["Si", 0.3334, 0.5001, 0.5589], ["Si", 0.5, 0.8328, 0.5596], ["Si", 0.5012, 0.3339, 0.5592], ["Si", 0.6668, 0.6666, 0.5588], ["Si", 0.8332, 0.9999, 0.5588], ["Si", 0.6668, 0.1659, 0.5591], ["Si", 0.8334, 0.4998, 0.5592], ["Si", 0.9993, 0.832, 0.5592], ["Si", 0.9997, 0.3333, 0.5597], ["C", 0.1667, 0.5, 0.5448], ["C", 0.3333, 0.8333, 0.5448], ["C", 0.1667, 1.0, 0.5448], ["C", 0.3333, 0.3333, 0.5448], ["C", 0.5, 0.6667, 0.5448], ["C", 0.5, 0.1667, 0.5448], ["C", 0.6667, 0.5, 0.5448], ["C", 0.8333, 0.8333, 0.5448], ["C", 0.6667, 1.0, 0.5448], ["C", 0.8333, 0.3333, 0.5448], ["C", 0.0, 0.6667, 0.5448], ["C", 0.0, 0.1667, 0.5448], ["Si", 0.1667, 0.5, 0.5023], ["Si", 0.3333, 0.8333, 0.5023], ["Si", 0.1667, 1.0, 0.5023], ["Si", 0.3333, 0.3333, 0.5023], ["Si", 0.5, 0.6667, 0.5023], ["Si", 0.5, 0.1667, 0.5023], ["Si", 0.6667, 0.5, 0.5023], ["Si", 0.8333, 0.8333, 0.5023], ["Si", 0.6667, 1.0, 0.5023], ["Si", 0.8333, 0.3333, 0.5023], ["Si", 0.0, 0.6667, 0.5023], ["Si", 0.0, 0.1667, 0.5023], ["C", 0.1667, 0.6667, 0.4881], ["C", 0.3333, 0.0, 0.4881], ["C", 0.1667, 0.1667, 0.4881], ["C", 0.3333, 0.5, 0.4881], ["C", 0.5, 0.8333, 0.4881], ["C", 0.5, 0.3333, 0.4881], ["C", 0.6667, 0.6667, 0.4881], ["C", 0.8333, 0.0, 0.4881], ["C", 0.6667, 0.1667, 0.4881], ["C", 0.8333, 0.5, 0.4881], ["C", 0.0, 0.8333, 0.4881], ["C", 0.0, 0.3333, 0.4881], ["Si", 0.1667, 0.6667, 0.4458], ["Si", 0.3333, 0.0, 0.4458], ["Si", 0.1667, 0.1667, 0.4458], ["Si", 0.3333, 0.5, 0.4458], ["Si", 0.5, 0.8333, 0.4458], ["Si", 0.5, 0.3333, 0.4458], ["Si", 0.6667, 0.6667, 0.4458], ["Si", 0.8333, 0.0, 0.4458], ["Si", 0.6667, 0.1667, 0.4458], ["Si", 0.8333, 0.5, 0.4458], ["Si", 0.0, 0.8333, 0.4458], ["Si", 0.0, 0.3333, 0.4458], ["C", 1.0, 0.5, 0.4318], ["C", 0.1667, 0.8333, 0.4318], ["C", 0.0, 0.0, 0.4318], ["C", 0.1667, 0.3333, 0.4318], ["C", 0.3333, 0.6667, 0.4318], ["C", 0.3333, 0.1667, 0.4318], ["C", 0.5, 0.5, 0.4318], ["C", 0.6667, 0.8333, 0.4318], ["C", 0.5, 1.0, 0.4318], ["C", 0.6667, 0.3333, 0.4318], ["C", 0.8333, 0.6667, 0.4318], ["C", 0.8333, 0.1667, 0.4318], ["Si", 1.0, 0.5, 0.3892], ["Si", 0.1667, 0.8333, 0.3892], ["Si", 0.0, 0.0, 0.3892], ["Si", 0.1667, 0.3333, 0.3892], ["Si", 0.3333, 0.6667, 0.3892], ["Si", 0.3333, 0.1667, 0.3892], ["Si", 0.5, 0.5, 0.3892], ["Si", 0.6667, 0.8333, 0.3892], ["Si", 0.5, 1.0, 0.3892], ["Si", 0.6667, 0.3333, 0.3892], ["Si", 0.8333, 0.6667, 0.3892], ["Si", 0.8333, 0.1667, 0.3892], ["C", 0.1667, 0.6667, 0.3751], ["C", 0.3333, 0.0, 0.3751], ["C", 0.1667, 0.1667, 0.3751], ["C", 0.3333, 0.5, 0.3751], ["C", 0.5, 0.8333, 0.3751], ["C", 0.5, 0.3333, 0.3751], ["C", 0.6667, 0.6667, 0.3751], ["C", 0.8333, 0.0, 0.3751], ["C", 0.6667, 0.1667, 0.3751], ["C", 0.8333, 0.5, 0.3751], ["C", 0.0, 0.8333, 0.3751], ["C", 0.0, 0.3333, 0.3751], ["H", 0.1667, 0.6667, 0.351], ["H", 0.3333, 0.0, 0.351], ["H", 0.1667, 0.1667, 0.351], ["H", 0.3333, 0.5, 0.351], ["H", 0.5, 0.8333, 0.351], ["H", 0.5, 0.3333, 0.351], ["H", 0.6667, 0.6667, 0.351], ["H", 0.8333, 0.0, 0.351], ["H", 0.6667, 0.1667, 0.351], ["H", 0.8333, 0.5, 0.351], ["H", 0.0, 0.8333, 0.351], ["H", 0.0, 0.3333, 0.351], ["Si", 0.0008, 0.4991, 0.9992], ["Si", 0.162, 0.8329, 0.0003], ["Si", 0.9965, 0.9986, 0.0013], ["Si", 0.1686, 0.3355, 0.0003], ["Si", 0.3314, 0.666, 0.0003], ["Si", 0.3266, 0.1649, 0.9994], ["Si", 0.4977, 0.5012, 0.0003], ["Si", 0.6691, 0.838, 0.9987], ["Si", 0.4971, 0.0001, 0.9992], ["Si", 0.6685, 0.333, 0.9993], ["Si", 0.8279, 0.6634, 0.9983], ["Si", 0.8362, 0.1687, 0.0019], ["C", 0.1646, 0.6671, 0.0136], ["C", 0.3308, 0.0005, 0.0135], ["C", 0.1637, 0.1664, 0.0144], ["C", 0.3332, 0.5012, 0.0149], ["C", 0.4999, 0.8342, 0.0128], ["C", 0.4988, 0.3318, 0.0126], ["C", 0.6647, 0.6685, 0.0132], ["C", 0.8327, 0.001, 0.0148], ["C", 0.666, 0.1661, 0.0136], ["C", 0.834, 0.4998, 0.0133], ["C", 0.995, 0.8309, 0.0139], ["C", 0.0021, 0.3355, 0.0144], ["Si", 0.1657, 0.6664, 0.0563], ["Si", 0.3329, 0.0003, 0.0562], ["Si", 0.1661, 0.1666, 0.0566], ["Si", 0.3335, 0.5003, 0.0567], ["Si", 0.5003, 0.8332, 0.0559], ["Si", 0.4997, 0.3326, 0.0559], ["Si", 0.6662, 0.6673, 0.056], ["Si", 0.8331, 0.9998, 0.0569], ["Si", 0.6663, 0.1665, 0.0563], ["Si", 0.8338, 0.5001, 0.056], ["Si", 0.9986, 0.8323, 0.0563], ["Si", 0.0007, 0.3341, 0.0567], ["C", 0.1667, 0.5, 0.0706], ["C", 0.3333, 0.8333, 0.0706], ["C", 0.1667, 1.0, 0.0706], ["C", 0.3333, 0.3333, 0.0706], ["C", 0.5, 0.6667, 0.0706], ["C", 0.5, 0.1667, 0.0706], ["C", 0.6667, 0.5, 0.0706], ["C", 0.8333, 0.8333, 0.0706], ["C", 0.6667, 1.0, 0.0706], ["C", 0.8333, 0.3333, 0.0706], ["C", 0.0, 0.6667, 0.0706], ["C", 0.0, 0.1667, 0.0706], ["Si", 0.1667, 0.5, 0.1131], ["Si", 0.3333, 0.8333, 0.1131], ["Si", 0.1667, 1.0, 0.1131], ["Si", 0.3333, 0.3333, 0.1131], ["Si", 0.5, 0.6667, 0.1131], ["Si", 0.5, 0.1667, 0.1131], ["Si", 0.6667, 0.5, 0.1131], ["Si", 0.8333, 0.8333, 0.1131], ["Si", 0.6667, 1.0, 0.1131], ["Si", 0.8333, 0.3333, 0.1131], ["Si", 0.0, 0.6667, 0.1131], ["Si", 0.0, 0.1667, 0.1131], ["C", 0.1667, 0.6667, 0.1272], ["C", 0.3333, 0.0, 0.1272], ["C", 0.1667, 0.1667, 0.1272], ["C", 0.3333, 0.5, 0.1272], ["C", 0.5, 0.8333, 0.1272], ["C", 0.5, 0.3333, 0.1272], ["C", 0.6667, 0.6667, 0.1272], ["C", 0.8333, 0.0, 0.1272], ["C", 0.6667, 0.1667, 0.1272], ["C", 0.8333, 0.5, 0.1272], ["C", 0.0, 0.8333, 0.1272], ["C", 0.0, 0.3333, 0.1272], ["Si", 0.1667, 0.6667, 0.1696], ["Si", 0.3333, 0.0, 0.1696], ["Si", 0.1667, 0.1667, 0.1696], ["Si", 0.3333, 0.5, 0.1696], ["Si", 0.5, 0.8333, 0.1696], ["Si", 0.5, 0.3333, 0.1696], ["Si", 0.6667, 0.6667, 0.1696], ["Si", 0.8333, 0.0, 0.1696], ["Si", 0.6667, 0.1667, 0.1696], ["Si", 0.8333, 0.5, 0.1696], ["Si", 0.0, 0.8333, 0.1696], ["Si", 0.0, 0.3333, 0.1696], ["C", 1.0, 0.5, 0.1836], ["C", 0.1667, 0.8333, 0.1836], ["C", 0.0, 0.0, 0.1836], ["C", 0.1667, 0.3333, 0.1836], ["C", 0.3333, 0.6667, 0.1836], ["C", 0.3333, 0.1667, 0.1836], ["C", 0.5, 0.5, 0.1836], ["C", 0.6667, 0.8333, 0.1836], ["C", 0.5, 1.0, 0.1836], ["C", 0.6667, 0.3333, 0.1836], ["C", 0.8333, 0.6667, 0.1836], ["C", 0.8333, 0.1667, 0.1836], ["Si", 1.0, 0.5, 0.2262], ["Si", 0.1667, 0.8333, 0.2262], ["Si", 0.0, 0.0, 0.2262], ["Si", 0.1667, 0.3333, 0.2262], ["Si", 0.3333, 0.6667, 0.2262], ["Si", 0.3333, 0.1667, 0.2262], ["Si", 0.5, 0.5, 0.2262], ["Si", 0.6667, 0.8333, 0.2262], ["Si", 0.5, 1.0, 0.2262], ["Si", 0.6667, 0.3333, 0.2262], ["Si", 0.8333, 0.6667, 0.2262], ["Si", 0.8333, 0.1667, 0.2262], ["C", 0.1667, 0.6667, 0.2403], ["C", 0.3333, 0.0, 0.2403], ["C", 0.1667, 0.1667, 0.2403], ["C", 0.3333, 0.5, 0.2403], ["C", 0.5, 0.8333, 0.2403], ["C", 0.5, 0.3333, 0.2403], ["C", 0.6667, 0.6667, 0.2403], ["C", 0.8333, 0.0, 0.2403], ["C", 0.6667, 0.1667, 0.2403], ["C", 0.8333, 0.5, 0.2403], ["C", 0.0, 0.8333, 0.2403], ["C", 0.0, 0.3333, 0.2403], ["H", 0.1667, 0.6667, 0.2644], ["H", 0.3333, 0.0, 0.2644], ["H", 0.1667, 0.1667, 0.2644], ["H", 0.3333, 0.5, 0.2644], ["H", 0.5, 0.8333, 0.2644], ["H", 0.5, 0.3333, 0.2644], ["H", 0.6667, 0.6667, 0.2644], ["H", 0.8333, 0.0, 0.2644], ["H", 0.6667, 0.1667, 0.2644], ["H", 0.8333, 0.5, 0.2644], ["H", 0.0, 0.8333, 0.2644], ["H", 0.0, 0.3333, 0.2644], ["O", 0.7123, 0.1156, 0.916], ["O", 0.7833, 0.9109, 0.8947], ["O", 0.8042, 0.308, 0.7094], ["Al", 0.5986, 0.7549, 0.8956], ["Zr", 0.6629, 0.7705, 0.7376], ["Zr", 0.9051, 0.0075, 0.6853], ["O", 0.27, 0.2406, 0.8013], ["O", 0.1683, 0.9853, 0.8479], ["Al", 0.7595, 0.3405, 0.7998], ["Al", 0.6462, 0.7744, 0.8299], ["Zr", 0.176, 0.6815, 0.6826], ["O", 0.587, 0.8921, 0.8142], ["O", 0.3154, 0.6535, 0.9639], ["O", 0.617, 0.6108, 0.8161], ["O", 0.2207, 0.5502, 0.7101], ["O", 0.2008, 0.5331, 0.799], ["O", 0.646, 0.6274, 0.9018], ["O", 0.3161, 0.6497, 0.6535], ["O", 0.3036, 0.9829, 0.9104], ["Zr", 0.2833, 0.6141, 0.7558], ["Zr", 0.9704, 0.9619, 0.8673], ["O", 0.7144, 0.1852, 0.7764], ["O", 0.7993, 0.6369, 0.6533], ["Al", 0.498, 0.322, 0.716], ["Al", 0.4533, 0.8451, 0.8423], ["Al", 0.6611, 0.6686, 0.6742], ["O", 0.8242, 0.1409, 0.6534], ["O", 0.697, 0.8688, 0.9619], ["O", 0.4762, 0.7924, 0.7573], ["O", 0.8523, 0.1766, 0.9648], ["O", 0.4709, 0.3273, 0.92], ["O", 0.0646, 0.8175, 0.7969], ["Zr", 0.2176, 0.8513, 0.8717], ["Zr", 0.8439, 0.0197, 0.9351], ["Zr", 0.6506, 0.4994, 0.9314], ["O", 0.1845, 0.3461, 0.6524], ["O", 0.0162, 0.1573, 0.854], ["O", 0.5205, 0.6463, 0.7027], ["Zr", 0.6577, 0.1353, 0.6812], ["Al", 0.5742, 0.9733, 0.7799], ["O", 0.4918, 0.0033, 0.9628], ["O", 0.8073, 0.6474, 0.9624], ["O", 0.9906, 0.9967, 0.9636], ["O", 0.1844, 0.8423, 0.6524], ["O", 0.7947, 0.8031, 0.7008], ["Zr", 0.3303, 0.4754, 0.6828], ["O", 0.8888, 0.8094, 0.7542], ["O", 0.2711, 0.4109, 0.9117], ["O", 0.1418, 0.6589, 0.9032], ["Zr", 0.0928, 0.3244, 0.819], ["O", 0.0178, 0.8239, 0.8983], ["O", 0.0295, 0.2363, 0.7723], ["O", 0.1371, 0.6798, 0.7621], ["O", 0.0046, 0.6582, 0.8531], ["O", 0.4564, 0.2976, 0.7539], ["O", 0.8558, 0.5361, 0.7908], ["Zr", 0.8259, 0.7057, 0.7935], ["O", 0.528, 0.7442, 0.8594], ["O", 0.0059, 0.4829, 0.9615], ["O", 0.8374, 0.8517, 0.8312], ["O", 0.2964, 0.1623, 0.962], ["Zr", 0.0793, 0.8253, 0.7401], ["O", 0.4866, 0.4892, 0.9634], ["O", 0.0034, 0.3379, 0.9098], ["Zr", 0.4943, 0.9779, 0.9188], ["O", 0.6896, 0.8271, 0.6522], ["O", 0.4883, 0.1605, 0.7018], ["O", 0.693, 0.3209, 0.6528], ["Zr", 0.1467, 0.9786, 0.9353], ["Zr", 0.8333, 0.3212, 0.9333], ["O", 0.6466, 0.4794, 0.7012], ["O", 0.9289, 0.3769, 0.8178], ["O", 0.0975, 0.9717, 0.7048], ["O", 0.7278, 0.0251, 0.707], ["Zr", 0.2008, 0.2304, 0.7488], ["O", 0.4809, 0.7912, 0.9158], ["O", 0.0632, 0.1025, 0.908], ["O", 0.015, 0.1644, 0.7179], ["O", 0.6364, 0.607, 0.7629], ["O", 0.2687, 0.7712, 0.8333], ["O", 0.3242, 0.3039, 0.706], ["O", 0.3195, 0.4444, 0.7592], ["Zr", 0.851, 0.1678, 0.744], ["O", 0.8209, 0.4803, 0.9086], ["O", 0.5034, 0.5222, 0.6521], ["O", 0.1872, 0.3463, 0.9636], ["O", 0.1847, 0.4199, 0.8558], ["Al", 0.3379, 0.3406, 0.9416], ["O", 0.0123, 0.0087, 0.65], ["Zr", 0.0724, 0.6203, 0.8105], ["Zr", 0.2806, 0.0261, 0.6831], ["Al", 0.1177, 0.2931, 0.8867], ["O", 0.2661, 0.8542, 0.7097], ["O", 0.1941, 0.0352, 0.7596], ["Zr", 0.1908, 0.5311, 0.9316], ["O", 0.1522, 0.8425, 0.9637], ["O", 0.4457, 0.9539, 0.8702], ["O", 0.6865, 0.3368, 0.9622], ["O", 0.0008, 0.524, 0.6539], ["O", 0.9925, 0.6484, 0.707], ["O", 0.4939, 0.0047, 0.6527], ["O", 0.3291, 0.1646, 0.6501], ["Al", 0.9664, 0.6295, 0.8919], ["Zr", 0.4873, 0.414, 0.7908], ["O", 0.4199, 0.9964, 0.7914], ["Zr", 0.2588, 0.0255, 0.8019], ["Zr", 0.823, 0.4851, 0.6854], ["O", 0.5953, 0.3306, 0.8095], ["O", 0.7371, 0.9672, 0.7623]]}, "definitions": "The barrier for holes is the channel's valence edge less the insulator's, and that for electrons is the insulator's conduction edge less the channel's. By our own rule, the glass's valence edge passes over one filled level for every 20 anions, which in oxides usually puts it 0.2 to 0.7 eV under the highest, and with nitrogen can put it further. Its conduction edge passes over up to as many empty levels that are spread over fewer than ten atoms.", "run_times": ["r²SCAN and HSE06 on the channel's crystal (8 atoms): 8 s on 16 vCPUs (Intel Xeon).", "melt, quench and vibrations of the glass with PET-MAD, 6 runs (114 atoms): 1,701 to 1,749 s each on 4 vCPUs (AMD EPYC).", "r²SCAN relaxation of the glass in the DFT code, 6 runs (114 atoms): 88 to 669 s each on 16 vCPUs (AMD EPYC).", "levels of the glass in the DFT code, once with HSE06 and twice with dielectric-dependent PBE0, 6 runs (114 atoms): 209 to 320 s each on 16 vCPUs (AMD EPYC).", "melt and quench of the insulator on the channel with PET-MAD, 10 runs (277 atoms): 839 to 2,415 s each on 16 vCPUs (AMD EPYC, Intel Xeon).", "r²SCAN relaxation of the stack in the DFT code, 10 runs (373 atoms): 201 to 491 s each on 16 vCPUs (AMD EPYC, Intel Xeon)."]}